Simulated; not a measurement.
{"material": "W on CdS(10-10)", "family": "semiconductors under one contact", "design": {"semiconductor": "CdS", "face": "(10-10)", "contact": "W"}, "name": "W on CdS(10-10)", "semiconductor": "CdS", "semiconductor_face": "(10-10)", "contact": "W", "contact_structure": "bcc", "contact_space_group": "Im-3m", "spin": "none, so any magnetic order is left out", "terminating_element": null, "segregated_element": null, "method": "Periodic cells of alternating semiconductor and contact, each with two interfaces and its own orientation of the contact, which takes the strain. The learned potential PET-MAD chose each cell's endings and arrangement. Our DFT code then relaxed all but the semiconductor's middle in r²SCAN (PAW, 480 eV). A barrier joins r²SCAN's Fermi level to the bulk's HSE06 band edges through the electrostatic potential in that middle, with spin–orbit coupling in the valence edge. It and the interface energy are means of the cell's two interfaces. The interface energy is against the bulk semiconductor and the strained contact, whose strain energy is the learned potential's, at the chemical potentials given, which are in the middle of any range that is left free, and against the pure element for any added atoms. That with no reservoir has each cell at the potentials that favour it least, of those that the two crystals allow. A relaxation has settled once its forces are under 0.12 eV/Å and the next step promises under 0.03 eV, or once they are under 0.35 eV/Å and two steps have gained under 0.03 eV.", "check_against_measurements": {"summary": "The calculated electron barriers were compared with 84 published values, for cleanly laid metals and a few silicides on 16 semiconductors, and their difference between two semiconductors under one contact was 0.42 eV off (root mean square), or 0.38 eV without two partly finished cases. Diamond, SiC, GaN and ZnO were then set aside, as their barriers had been 0.6 to 1.2 eV off in separate checks of changing the contact, and on the other eleven it was 0.30 eV off, against 0.58 eV for predicting none, with barriers that were 0.16 eV too low on average, and nearly 0.4 eV on ZnS, ZnTe and CdTe. The difference between two contacts on one III–V crystal was worse than predicting none, and so was that between two nitrides or other such compounds on Si or Ge. On Ge, counting a later comparison, six of the seven contacts that were calculated under 0.35 eV measure 0.49 to 0.60. The ordered alloys, InAs, GaSb, AlSb, AlP, BP, BAs, BeTe, CdSe, the polar faces of CdS, compound contacts on any of these but Si and Ge, hole barriers, interface energies and the effect of changing the face are unchecked.", "properties": {"electron barrier": {"bar": "missed, with an error in a change of 0.42 eV, against a bar of 0.40 and 1.50 for predicting no change, once two partly finished cases are counted", "least_change_taken_as_resolved": "0.45 eV"}}, "failed": {"a barrier's change between two contacts on one III–V crystal": "an error in a change of 0.22 eV, against a bar of 0.40 and 0.17 for predicting no change", "a barrier's change between two nitrides or other such compounds on Si or Ge": "an error in a change of 0.36 eV, against a bar of 0.40 and 0.26 for predicting no change"}}, "notes": ["every interface is clean and at 0 K; the search lets the outer 3 to 4 Å of each crystal mix, which for a reactive metal can take up most or all of the contact, as that may be only 11 Å thick", "the search is short and can miss the lowest arrangement, and the barriers have no image lowering or band bending", "the k-mesh is shifted to leave out the zone's centre, so states at a band's very edge aren't sampled; a negative barrier means that the Fermi level lies in the band, and its size is rough", "VASP supplied the band edges' small steps from the k-mesh to the true extrema, and the spin–orbit shift"], "caution": "Some of these results are doubtful; see the notes after them.", "electron_barrier_eV": -0.16, "hole_barrier_eV": 2.33, "hse06_band_gap_eV": 2.16, "interface_energy_J_per_m2": 1.46, "interface_energy_with_no_reservoir_J_per_m2": 2.0, "values_are": "means over the cells", "cells_without_a_result": 0, "barrier_standard_error_eV": 0.1, "barrier_standard_error_is": "from the difference between a cell's two interfaces", "chemical_potentials_against_the_elements_eV": {"Cd": -0.81, "S": -0.81, "W": 0.0}, "cells": [{"contact_face": "(110)", "contact_strains_percent": [2.5, -2.9], "area_angstrom2": 56.5, "formula": "Cd28S32W48", "electron_barrier_eV": -0.21, "hole_barrier_eV": 2.37, "interface_energy_J_per_m2": 1.47, "rough_electron_barriers_at_the_semiconductors_upper_and_lower_faces_from_the_field_in_its_middle_eV": [-0.32, -0.09], "depth_of_the_deepest_atom_whose_bonding_differs_from_the_bulks_angstrom": 3.4, "k_mesh": [4, 4, 1], "largest_force_eV_per_angstrom": 0.115, "relaxation_settled": true, "thickest_mixed_layer_angstrom": 0.0, "contact_atoms": 48, "contact_atoms_over_3.6_angstrom_from_the_semiconductors": 32, "structure_from_the_learned_potential": {"lattice_angstrom": [[0.0, 6.778, 0.0], [-8.341, 0.0, 0.0], [0.824, -2.974, 39.451]], "species": ["W", "W", "W", "W", "W", "W", "W", "W", "W", "W", "W", "W", "W", "W", "W", "W", "S", "S", "S", "S", "Cd", "Cd", "Cd", "Cd", "S", "S", "S", "S", "Cd", "Cd", "S", "Cd", "Cd", "S", "Cd", "S", "Cd", "S", "Cd", "S", "Cd", "S", "Cd", "S", "Cd", "S", "Cd", "S", "Cd", "S", "Cd", "S", "Cd", "S", "Cd", "S", "Cd", "S", "Cd", "S", "Cd", "S", "Cd", "S", "Cd", "S", "S", "S", "Cd", "Cd", "Cd", "Cd", "S", "S", "S", "S", "W", "W", "W", "W", "W", "W", "W", "W", "W", "W", "W", "W", "W", "W", "W", "W", "W", "W", "W", "W", "W", "W", "W", "W", "W", "W", "W", "W", "W", "W", "W", "W"], "cartesian_positions_angstrom": [[-3.229, 3.282, -18.216], [-6.378, 2.42, -18.179], [-1.175, 1.583, -18.159], [-4.304, 0.75, -18.162], [-0.111, 4.148, -18.144], [-5.351, 5.018, -18.146], [-2.209, 5.86, -18.138], [-7.435, 6.685, -18.093], [-4.786, 2.93, -16.058], [-3.764, 5.41, -15.986], [-1.725, 3.776, -15.982], [-6.87, 4.504, -15.936], [-8.051, 2.076, -15.924], [-2.777, 1.21, -15.818], [-0.564, 6.276, -15.799], [-5.845, 0.428, -15.733], [-6.291, 2.49, -14.222], [-4.06, 0.067, -14.087], [-1.064, 1.14, -14.074], [-7.082, 5.966, -14.051], [-3.454, 3.627, -13.631], [-0.588, 4.027, -13.501], [-0.013, 0.023, -11.526], [-4.158, 6.677, -11.439], [-4.118, 4.133, -11.317], [-0.04, 4.243, -11.145], [-6.248, 0.772, -10.337], [-2.096, 0.789, -10.283], [-6.229, 3.295, -10.207], [-2.107, 3.312, -9.996], [-6.25, 4.182, -7.836], [-2.089, -0.024, -7.824], [-6.266, -0.041, -7.862], [-2.095, 4.211, -7.682], [-8.307, 3.359, -6.581], [-8.332, 0.806, -6.658], [-4.211, 3.347, -6.57], [-4.191, 0.798, -6.659], [-4.17, 0.003, -4.214], [-4.17, 4.226, -4.214], [-8.341, 0.003, -4.214], [-8.341, 4.226, -4.214], [-6.256, 3.392, -3.01], [-6.256, 0.837, -3.01], [-2.085, 3.392, -3.01], [-2.085, 0.837, -3.01], [-2.085, 0.003, -0.602], [-2.085, 4.226, -0.602], [-6.256, 0.003, -0.602], [-6.256, 4.226, -0.602], [-4.17, 3.392, 0.602], [-4.17, 0.837, 0.602], [-8.341, 3.392, 0.602], [-8.341, 0.837, 0.602], [-8.341, 0.003, 3.01], [-8.341, 4.226, 3.01], [-4.17, 0.003, 3.01], [-4.17, 4.226, 3.01], [-2.085, 3.392, 4.214], [-2.085, 0.837, 4.214], [-6.256, 3.392, 4.214], [-6.256, 0.837, 4.214], [-6.286, -0.094, 6.566], [-6.214, 4.152, 6.706], [-2.079, -0.064, 6.517], [-2.085, 4.182, 6.706], [-4.177, 0.76, 7.672], [-0.022, 0.848, 7.707], [-8.32, 3.399, 7.86], [-4.14, 3.293, 7.924], [-3.501, 6.63, 9.849], [-0.62, 0.261, 10.002], [-5.343, 4.836, 10.418], [-0.035, 3.951, 10.472], [-3.025, 2.806, 10.534], [-6.138, 1.534, 10.633], [-6.595, 3.612, 12.127], [-3.536, 4.529, 12.185], [-1.304, 2.839, 12.246], [-5.574, 6.298, 12.324], [-4.418, 1.951, 12.352], [-2.381, 0.275, 12.354], [-0.335, 5.406, 12.382], [-7.657, 1.109, 12.454], [-5.005, 4.124, 14.493], [-1.892, 4.953, 14.532], [-7.091, 5.788, 14.539], [-3.987, 6.655, 14.533], [-8.136, 3.281, 14.565], [-2.926, 2.446, 14.564], [-6.07, 1.605, 14.584], [-0.877, 0.743, 14.608], [-2.421, 0.309, 16.796], [-3.468, 4.552, 16.786], [-4.508, 2.013, 16.794], [-5.546, 6.237, 16.792], [-6.591, 3.708, 16.799], [-7.63, 1.158, 16.807], [-0.336, 5.391, 16.805], [-1.38, 2.863, 16.804], [-3.991, 6.672, 19.041], [-5.028, 4.125, 19.052], [-6.074, 1.593, 19.057], [-7.113, 5.818, 19.057], [-8.152, 3.281, 19.062], [-0.859, 0.743, 19.051], [-1.9, 4.969, 19.046], [-2.944, 2.44, 19.045]]}, "structure_relaxed_in_r2scan": {"lattice_angstrom": [[0.0, 6.778, 0.0], [-8.341, 0.0, 0.0], [0.834, -2.964, 39.445]], "species": ["W", "W", "W", "W", "W", "W", "W", "W", "W", "W", "W", "W", "W", "W", "W", "W", "S", "S", "S", "S", "Cd", "Cd", "Cd", "Cd", "S", "S", "S", "S", "Cd", "Cd", "S", "Cd", "Cd", "S", "Cd", "S", "Cd", "S", "Cd", "S", "Cd", "S", "Cd", "S", "Cd", "S", "Cd", "S", "Cd", "S", "Cd", "S", "Cd", "S", "Cd", "S", "Cd", "S", "Cd", "S", "Cd", "S", "Cd", "S", "Cd", "S", "S", "S", "Cd", "Cd", "Cd", "Cd", "S", "S", "S", "S", "W", "W", "W", "W", "W", "W", "W", "W", "W", "W", "W", "W", "W", "W", "W", "W", "W", "W", "W", "W", "W", "W", "W", "W", "W", "W", "W", "W", "W", "W", "W", "W"], "cartesian_positions_angstrom": [[-3.225, 3.287, -18.212], [-6.365, 2.427, -18.178], [-1.164, 1.602, -18.163], [-4.287, 0.763, -18.176], [-0.107, 4.153, -18.14], [-5.358, 5.024, -18.139], [-2.211, 5.864, -18.147], [-7.429, 6.689, -18.101], [-4.791, 2.913, -16.043], [-3.75, 5.417, -16.013], [-1.727, 3.779, -15.977], [-6.858, 4.487, -15.94], [-8.032, 2.063, -15.908], [-2.742, 1.204, -15.854], [-0.58, 6.251, -15.852], [-5.861, 0.389, -15.771], [-6.275, 2.454, -14.208], [-4.059, 0.064, -14.118], [-1.066, 1.062, -14.096], [-7.076, 5.95, -14.063], [-3.409, 3.71, -13.646], [-0.584, 3.952, -13.49], [-0.019, 0.084, -11.598], [-4.173, 6.717, -11.457], [-4.148, 4.174, -11.302], [-0.041, 4.317, -11.106], [-6.267, 0.804, -10.319], [-2.101, 0.827, -10.273], [-6.25, 3.332, -10.214], [-2.12, 3.36, -10.038], [-6.25, 4.2, -7.806], [-2.089, -0.006, -7.851], [-6.272, -0.028, -7.884], [-2.1, 4.228, -7.681], [-8.316, 3.364, -6.604], [-8.337, 0.814, -6.642], [-4.205, 3.347, -6.588], [-4.192, 0.803, -6.645], [-4.17, 0.003, -4.214], [-4.17, 4.226, -4.214], [-8.341, 0.003, -4.214], [-8.341, 4.226, -4.214], [-6.256, 3.392, -3.01], [-6.256, 0.837, -3.01], [-2.085, 3.392, -3.01], [-2.085, 0.837, -3.01], [-2.085, 0.003, -0.602], [-2.085, 4.226, -0.602], [-6.256, 0.003, -0.602], [-6.256, 4.226, -0.602], [-4.17, 3.392, 0.602], [-4.17, 0.837, 0.602], [-8.341, 3.392, 0.602], [-8.341, 0.837, 0.602], [-8.341, 0.003, 3.01], [-8.341, 4.226, 3.01], [-4.17, 0.003, 3.01], [-4.17, 4.226, 3.01], [-2.085, 3.392, 4.214], [-2.085, 0.837, 4.214], [-6.256, 3.392, 4.214], [-6.256, 0.837, 4.214], [-6.274, -0.095, 6.591], [-6.249, 4.148, 6.681], [-2.073, -0.075, 6.535], [-2.158, 4.165, 6.708], [-4.172, 0.765, 7.648], [-0.015, 0.856, 7.675], [-8.364, 3.408, 7.871], [-4.22, 3.287, 8.035], [-3.377, 6.496, 9.784], [-0.549, 0.208, 10.002], [-5.296, 4.803, 10.389], [-0.059, 4.009, 10.468], [-2.964, 2.6, 10.638], [-6.141, 1.599, 10.586], [-6.592, 3.659, 12.117], [-3.52, 4.527, 12.252], [-1.266, 2.896, 12.319], [-5.563, 6.313, 12.29], [-4.511, 1.965, 12.387], [-2.388, 0.351, 12.287], [-0.35, 5.454, 12.395], [-7.609, 1.158, 12.434], [-5.002, 4.146, 14.492], [-1.889, 4.988, 14.525], [-7.084, 5.801, 14.513], [-3.974, 6.676, 14.512], [-8.133, 3.301, 14.58], [-2.926, 2.45, 14.573], [-6.084, 1.611, 14.602], [-0.884, 0.767, 14.586], [-2.414, 0.326, 16.798], [-3.465, 4.575, 16.79], [-4.492, 2.025, 16.786], [-5.538, 6.253, 16.789], [-6.585, 3.733, 16.796], [-7.62, 1.162, 16.802], [-0.329, 5.415, 16.798], [-1.371, 2.886, 16.8], [-3.983, 6.697, 19.031], [-5.016, 4.131, 19.041], [-6.06, 1.608, 19.052], [-7.113, 5.835, 19.055], [-8.136, 3.296, 19.045], [-0.846, 0.761, 19.038], [-1.889, 4.983, 19.033], [-2.933, 2.453, 19.033]]}}, {"contact_face": "(110)", "contact_strains_percent": [3.4, -3.8], "area_angstrom2": 84.8, "formula": "Cd34S43W72", "electron_barrier_eV": -0.12, "hole_barrier_eV": 2.29, "interface_energy_J_per_m2": 1.44, "rough_electron_barriers_at_the_semiconductors_upper_and_lower_faces_from_the_field_in_its_middle_eV": [-0.29, 0.05], "depth_of_the_deepest_atom_whose_bonding_differs_from_the_bulks_angstrom": 3.8, "k_mesh": [4, 4, 1], "largest_force_eV_per_angstrom": 0.114, "relaxation_settled": true, "thickest_mixed_layer_angstrom": 0.0, "contact_atoms": 72, "contact_atoms_over_3.6_angstrom_from_the_semiconductors": 48, "structure_from_the_learned_potential": {"lattice_angstrom": [[4.17, 6.778, 0.0], [-8.341, 6.778, 0.0], [2.971, -1.564, 35.857]], "species": ["W", "W", "W", "W", "W", "W", "W", "W", "W", "W", "W", "W", "W", "W", "W", "W", "W", "W", "W", "W", "W", "W", "W", "W", "S", "S", "S", "S", "S", "S", "Cd", "Cd", "Cd", "S", "Cd", "S", "S", "Cd", "Cd", "S", "Cd", "S", "Cd", "S", "Cd", "S", "Cd", "S", "Cd", "S", "Cd", "S", "Cd", "S", "Cd", "S", "Cd", "S", "Cd", "S", "Cd", "S", "Cd", "S", "Cd", "S", "Cd", "S", "Cd", "S", "Cd", "S", "Cd", "S", "Cd", "S", "Cd", "S", "Cd", "S", "Cd", "S", "Cd", "S", "Cd", "S", "Cd", "S", "S", "S", "Cd", "Cd", "Cd", "Cd", "S", "S", "S", "S", "S", "S", "S", "W", "W", "W", "W", "W", "W", "W", "W", "W", "W", "W", "W", "W", "W", "W", "W", "W", "W", "W", "W", "W", "W", "W", "W", "W", "W", "W", "W", "W", "W", "W", "W", "W", "W", "W", "W", "W", "W", "W", "W", "W", "W", "W", "W", "W", "W", "W", "W"], "cartesian_positions_angstrom": [[3.079, 6.814, -14.542], [-2.455, 2.86, -14.539], [-3.87, 10.731, -14.527], [-2.465, 7.894, -14.519], [-3.862, 5.663, -14.494], [-1.05, 5.089, -14.477], [0.328, 2.282, -14.462], [-5.245, 8.485, -14.459], [-1.096, 10.175, -14.468], [0.322, 7.356, -14.46], [-6.649, 6.229, -14.448], [1.713, 4.535, -14.445], [-3.218, 4.29, -12.334], [-4.562, 12.164, -12.327], [-1.771, 1.506, -12.303], [-7.425, 7.632, -12.267], [-3.102, 9.23, -12.262], [-0.311, 8.778, -12.288], [-6.035, 4.776, -12.271], [-1.752, 6.525, -12.214], [-0.399, 3.745, -12.202], [1.101, 5.977, -12.213], [-5.828, 9.812, -12.192], [-4.58, 7.044, -12.173], [-3.926, 10.695, -10.56], [-4.44, 5.262, -10.496], [2.825, 6.758, -10.49], [-1.836, 8.218, -10.447], [-0.485, 5.509, -10.437], [-5.964, 7.973, -10.396], [-2.402, 2.98, -9.933], [1.286, 3.629, -9.754], [-2.017, 6.683, -7.95], [-2.106, 10.924, -7.896], [2.129, 6.661, -7.716], [-2.182, 4.099, -7.74], [2.025, 4.156, -7.523], [-6.15, 6.607, -7.778], [-4.345, 3.378, -6.574], [0.013, 7.572, -6.7], [-4.042, 10.116, -6.597], [-4.075, 7.551, -6.7], [-0.142, 3.277, -6.504], [0.068, 0.768, -6.686], [0.0, 6.781, -4.214], [0.0, 4.226, -4.214], [-4.17, 6.781, -4.214], [-4.17, 4.226, -4.214], [0.0, 0.003, -4.214], [-4.17, 11.004, -4.214], [-2.085, 3.392, -3.01], [2.085, 7.615, -3.01], [-2.085, 10.169, -3.01], [-2.085, 7.615, -3.01], [2.085, 3.392, -3.01], [-6.256, 7.615, -3.01], [2.085, 6.781, -0.602], [2.085, 4.226, -0.602], [-2.085, 6.781, -0.602], [-2.085, 4.226, -0.602], [-6.256, 6.781, -0.602], [-2.085, 11.004, -0.602], [0.0, 3.392, 0.602], [0.0, 0.837, 0.602], [-4.17, 3.392, 0.602], [0.0, 7.615, 0.602], [-4.17, 10.169, 0.602], [-4.17, 7.615, 0.602], [0.0, 0.003, 3.01], [-4.17, 11.004, 3.01], [0.0, 6.781, 3.01], [0.0, 4.226, 3.01], [-4.17, 6.781, 3.01], [-4.17, 4.226, 3.01], [2.085, 3.392, 4.214], [-6.256, 7.615, 4.214], [-2.085, 3.392, 4.214], [2.085, 7.615, 4.214], [-2.085, 10.169, 4.214], [-2.085, 7.615, 4.214], [-6.172, 6.725, 6.534], [-2.052, 10.94, 6.714], [2.077, 6.725, 6.585], [2.083, 4.181, 6.684], [-2.252, 6.656, 6.513], [-2.014, 4.114, 6.73], [-4.169, 9.852, 7.527], [-0.108, 7.536, 7.621], [0.032, 0.778, 7.695], [-4.195, 7.436, 7.832], [-4.118, 3.288, 7.844], [0.075, 3.332, 7.986], [-7.757, 6.499, 9.841], [-0.664, 7.003, 9.917], [0.338, 4.415, 10.521], [-5.047, 5.705, 10.59], [-6.358, 8.542, 10.598], [-4.592, 10.959, 10.588], [-3.454, 3.07, 10.612], [2.141, 7.082, 10.636], [-2.927, 8.323, 10.706], [1.968, 3.561, 12.211], [-4.893, 7.518, 12.245], [0.558, 6.263, 12.337], [-3.65, 4.704, 12.369], [-0.886, 9.163, 12.392], [3.363, 5.858, 12.391], [-2.273, 1.858, 12.414], [-6.435, 5.262, 12.476], [-0.929, 4.037, 12.491], [0.535, 1.281, 12.491], [-2.169, 6.869, 12.476], [-3.575, 9.837, 12.47], [-5.72, 8.919, 14.591], [-0.168, 7.769, 14.608], [1.216, 4.942, 14.608], [-1.558, 10.601, 14.621], [-0.188, 2.686, 14.636], [-7.12, 6.665, 14.634], [-4.353, 6.095, 14.65], [-2.959, 8.317, 14.659], [-1.568, 5.485, 14.675], [2.576, 7.199, 14.668], [-2.994, 3.257, 14.679], [-4.373, 11.168, 14.675], [0.515, 1.28, 16.881], [1.896, 3.528, 16.874], [-0.879, 4.099, 16.886], [-3.673, 4.663, 16.885], [3.288, 5.795, 16.88], [0.505, 6.349, 16.882], [-2.268, 6.924, 16.887], [-5.054, 7.49, 16.873], [-2.279, 1.836, 16.884], [-0.889, 9.178, 16.884], [-3.658, 9.751, 16.879], [-6.44, 5.232, 16.886], [-0.194, 2.686, 19.131], [1.209, 4.945, 19.132], [-1.592, 5.504, 19.136], [-4.355, 6.082, 19.135], [2.589, 7.204, 19.124], [-0.19, 7.764, 19.129], [-2.974, 8.329, 19.138], [-5.735, 8.909, 19.132], [-2.975, 3.252, 19.13], [-1.58, 10.595, 19.128], [-4.36, 11.156, 19.129], [-7.14, 6.646, 19.124]]}, "structure_relaxed_in_r2scan": {"lattice_angstrom": [[4.17, 6.778, 0.0], [-8.341, 6.778, 0.0], [2.964, -1.586, 35.833]], "species": ["W", "W", "W", "W", "W", "W", "W", "W", "W", "W", "W", "W", "W", "W", "W", "W", "W", "W", "W", "W", "W", "W", "W", "W", "S", "S", "S", "S", "S", "S", "Cd", "Cd", "Cd", "S", "Cd", "S", "S", "Cd", "Cd", "S", "Cd", "S", "Cd", "S", "Cd", "S", "Cd", "S", "Cd", "S", "Cd", "S", "Cd", "S", "Cd", "S", "Cd", "S", "Cd", "S", "Cd", "S", "Cd", "S", "Cd", "S", "Cd", "S", "Cd", "S", "Cd", "S", "Cd", "S", "Cd", "S", "Cd", "S", "Cd", "S", "Cd", "S", "Cd", "S", "Cd", "S", "Cd", "S", "S", "S", "Cd", "Cd", "Cd", "Cd", "S", "S", "S", "S", "S", "S", "S", "W", "W", "W", "W", "W", "W", "W", "W", "W", "W", "W", "W", "W", "W", "W", "W", "W", "W", "W", "W", "W", "W", "W", "W", "W", "W", "W", "W", "W", "W", "W", "W", "W", "W", "W", "W", "W", "W", "W", "W", "W", "W", "W", "W", "W", "W", "W", "W"], "cartesian_positions_angstrom": [[3.083, 6.837, -14.524], [-2.445, 2.865, -14.513], [-3.864, 10.765, -14.503], [-2.46, 7.908, -14.511], [-3.859, 5.67, -14.48], [-1.055, 5.094, -14.473], [0.334, 2.296, -14.477], [-5.221, 8.505, -14.459], [-1.093, 10.19, -14.457], [0.327, 7.368, -14.456], [-6.634, 6.246, -14.452], [1.719, 4.561, -14.443], [-3.243, 4.307, -12.323], [-4.58, 12.272, -12.271], [-1.732, 1.472, -12.276], [-7.331, 7.672, -12.302], [-3.068, 9.224, -12.259], [-0.326, 8.784, -12.289], [-6.029, 4.804, -12.265], [-1.737, 6.55, -12.221], [-0.377, 3.735, -12.245], [1.049, 5.98, -12.22], [-5.803, 9.859, -12.246], [-4.624, 7.063, -12.152], [-3.782, 10.782, -10.611], [-4.398, 5.291, -10.466], [2.643, 6.72, -10.403], [-1.828, 8.209, -10.412], [-0.574, 5.417, -10.441], [-5.953, 8.04, -10.333], [-2.301, 2.978, -9.951], [1.369, 3.691, -9.803], [-2.043, 6.696, -7.999], [-2.114, 10.934, -7.865], [2.124, 6.671, -7.726], [-2.196, 4.097, -7.72], [2.014, 4.161, -7.501], [-6.148, 6.633, -7.873], [-4.347, 3.352, -6.586], [-0.006, 7.556, -6.69], [-4.062, 10.101, -6.618], [-4.084, 7.545, -6.686], [-0.146, 3.275, -6.52], [0.072, 0.765, -6.678], [0.0, 6.781, -4.214], [0.0, 4.226, -4.214], [-4.17, 6.781, -4.214], [-4.17, 4.226, -4.214], [0.0, 0.003, -4.214], [-4.17, 11.004, -4.214], [-2.085, 3.392, -3.01], [2.085, 7.615, -3.01], [-2.085, 10.169, -3.01], [-2.085, 7.615, -3.01], [2.085, 3.392, -3.01], [-6.256, 7.615, -3.01], [2.085, 6.781, -0.602], [2.085, 4.226, -0.602], [-2.085, 6.781, -0.602], [-2.085, 4.226, -0.602], [-6.256, 6.781, -0.602], [-2.085, 11.004, -0.602], [0.0, 3.392, 0.602], [0.0, 0.837, 0.602], [-4.17, 3.392, 0.602], [0.0, 7.615, 0.602], [-4.17, 10.169, 0.602], [-4.17, 7.615, 0.602], [0.0, 0.003, 3.01], [-4.17, 11.004, 3.01], [0.0, 6.781, 3.01], [0.0, 4.226, 3.01], [-4.17, 6.781, 3.01], [-4.17, 4.226, 3.01], [2.085, 3.392, 4.214], [-6.256, 7.615, 4.214], [-2.085, 3.392, 4.214], [2.085, 7.615, 4.214], [-2.085, 10.169, 4.214], [-2.085, 7.615, 4.214], [-6.176, 6.724, 6.549], [-2.06, 10.941, 6.72], [2.079, 6.706, 6.602], [2.08, 4.169, 6.677], [-2.224, 6.662, 6.539], [-2.013, 4.118, 6.723], [-4.178, 9.894, 7.646], [-0.091, 7.56, 7.617], [0.028, 0.783, 7.664], [-4.188, 7.453, 7.814], [-4.116, 3.325, 7.896], [0.072, 3.328, 8.048], [-7.685, 6.424, 9.798], [-0.648, 7.008, 9.94], [0.355, 4.486, 10.48], [-5.0, 5.743, 10.598], [-6.406, 8.568, 10.572], [-4.602, 10.95, 10.569], [-3.478, 3.064, 10.594], [2.261, 7.117, 10.715], [-2.898, 8.344, 10.702], [1.929, 3.574, 12.195], [-4.958, 7.547, 12.257], [0.567, 6.319, 12.39], [-3.645, 4.711, 12.35], [-0.898, 9.183, 12.403], [3.383, 5.81, 12.426], [-2.274, 1.923, 12.435], [-6.411, 5.249, 12.459], [-0.897, 4.087, 12.488], [0.502, 1.278, 12.451], [-2.191, 6.902, 12.476], [-3.597, 9.837, 12.464], [-5.738, 8.927, 14.598], [-0.173, 7.787, 14.611], [1.222, 4.957, 14.6], [-1.554, 10.608, 14.607], [-0.166, 2.698, 14.607], [-7.111, 6.673, 14.603], [-4.348, 6.098, 14.638], [-2.956, 8.322, 14.656], [-1.566, 5.5, 14.66], [2.588, 7.216, 14.659], [-2.988, 3.272, 14.677], [-4.364, 11.166, 14.671], [0.504, 1.276, 16.872], [1.89, 3.52, 16.862], [-0.88, 4.106, 16.878], [-3.676, 4.664, 16.871], [3.288, 5.795, 16.879], [0.509, 6.349, 16.87], [-2.272, 6.929, 16.887], [-5.057, 7.484, 16.856], [-2.275, 1.844, 16.873], [-0.893, 9.175, 16.878], [-3.656, 9.752, 16.878], [-6.441, 5.226, 16.875], [-0.194, 2.673, 19.118], [1.199, 4.943, 19.118], [-1.59, 5.497, 19.11], [-4.356, 6.088, 19.12], [2.587, 7.198, 19.115], [-0.193, 7.764, 19.112], [-2.974, 8.326, 19.116], [-5.748, 8.905, 19.106], [-2.977, 3.251, 19.116], [-1.579, 10.596, 19.117], [-4.37, 11.146, 19.119], [-7.14, 6.634, 19.106]]}}, {"contact_face": "(110)", "contact_strains_percent": [3.9, -4.2], "area_angstrom2": 84.8, "formula": "Cd36S42W72", "electron_barrier_eV": -0.17, "hole_barrier_eV": 2.33, "interface_energy_J_per_m2": 1.48, "rough_electron_barriers_at_the_semiconductors_upper_and_lower_faces_from_the_field_in_its_middle_eV": [-0.4, 0.07], "k_mesh": [4, 4, 1], "largest_force_eV_per_angstrom": 0.048, "relaxation_settled": true, "thickest_mixed_layer_angstrom": 0.0, "contact_atoms": 72, "contact_atoms_over_3.6_angstrom_from_the_semiconductors": 48, "structure_from_the_learned_potential": {"lattice_angstrom": [[4.17, 6.778, 0.0], [-8.341, 6.778, 0.0], [1.134, -5.212, 35.86]], "species": ["W", "W", "W", "W", "W", "W", "W", "W", "W", "W", "W", "W", "W", "W", "W", "W", "W", "W", "W", "W", "W", "W", "W", "W", "S", "S", "S", "S", "S", "Cd", "Cd", "Cd", "S", "Cd", "S", "Cd", "S", "Cd", "S", "Cd", "S", "Cd", "S", "Cd", "S", "Cd", "S", "Cd", "S", "Cd", "S", "Cd", "S", "Cd", "S", "Cd", "S", "Cd", "S", "Cd", "S", "Cd", "S", "Cd", "S", "Cd", "S", "Cd", "S", "Cd", "S", "Cd", "S", "Cd", "S", "Cd", "S", "Cd", "S", "Cd", "S", "Cd", "S", "Cd", "S", "Cd", "S", "S", "S", "S", "Cd", "Cd", "Cd", "Cd", "Cd", "Cd", "S", "S", "S", "S", "S", "S", "W", "W", "W", "W", "W", "W", "W", "W", "W", "W", "W", "W", "W", "W", "W", "W", "W", "W", "W", "W", "W", "W", "W", "W", "W", "W", "W", "W", "W", "W", "W", "W", "W", "W", "W", "W", "W", "W", "W", "W", "W", "W", "W", "W", "W", "W", "W", "W"], "cartesian_positions_angstrom": [[1.203, 3.793, -14.621], [-0.831, 10.559, -14.608], [-3.982, 10.581, -14.614], [2.64, 6.029, -14.589], [-3.649, 6.063, -14.58], [-0.509, 6.048, -14.578], [-1.897, 3.79, -14.574], [-5.374, 8.279, -14.577], [-0.154, 1.493, -14.573], [0.891, 8.272, -14.567], [-2.248, 8.284, -14.56], [-6.762, 6.046, -14.56], [-2.384, 10.535, -12.474], [-5.559, 10.512, -12.476], [-3.463, 3.752, -12.456], [-1.706, 1.53, -12.395], [-6.939, 8.327, -12.387], [-3.81, 8.371, -12.358], [-0.328, 3.732, -12.343], [1.109, 6.009, -12.334], [-2.084, 6.046, -12.314], [-0.67, 8.331, -12.24], [-5.204, 6.027, -12.189], [-4.136, 12.747, -12.114], [-3.977, 10.482, -10.644], [-0.472, 5.432, -10.599], [-3.498, 6.855, -10.533], [2.511, 6.77, -10.516], [-6.738, 6.882, -10.46], [1.37, 3.153, -9.979], [-5.202, 4.164, -9.937], [-2.086, 2.996, -9.955], [-0.492, 8.445, -9.842], [-1.994, 6.912, -8.142], [1.989, 4.051, -7.772], [2.009, 6.604, -7.868], [-2.169, 4.267, -7.813], [-6.253, 6.858, -7.667], [-2.024, 11.122, -7.643], [-4.154, 3.296, -6.546], [0.027, 7.535, -6.618], [-4.146, 10.145, -6.63], [-4.068, 7.614, -6.69], [-0.159, 3.368, -6.554], [-0.109, 0.81, -6.686], [0.0, 6.781, -4.214], [0.0, 4.226, -4.214], [-4.17, 6.781, -4.214], [-4.17, 4.226, -4.214], [0.0, 0.003, -4.214], [-4.17, 11.004, -4.214], [-2.085, 3.392, -3.01], [2.085, 7.615, -3.01], [-2.085, 10.169, -3.01], [-2.085, 7.615, -3.01], [2.085, 3.392, -3.01], [-6.256, 7.615, -3.01], [2.085, 6.781, -0.602], [2.085, 4.226, -0.602], [-2.085, 6.781, -0.602], [-2.085, 4.226, -0.602], [-6.256, 6.781, -0.602], [-2.085, 11.004, -0.602], [0.0, 3.392, 0.602], [0.0, 0.837, 0.602], [-4.17, 3.392, 0.602], [0.0, 7.615, 0.602], [-4.17, 10.169, 0.602], [-4.17, 7.615, 0.602], [0.0, 0.003, 3.01], [-4.17, 11.004, 3.01], [0.0, 6.781, 3.01], [0.0, 4.226, 3.01], [-4.17, 6.781, 3.01], [-4.17, 4.226, 3.01], [2.085, 3.392, 4.214], [-6.256, 7.615, 4.214], [-2.085, 3.392, 4.214], [2.085, 7.615, 4.214], [-2.085, 10.169, 4.214], [-2.085, 7.615, 4.214], [-6.212, 6.728, 6.606], [-2.068, 10.972, 6.698], [2.069, 6.675, 6.507], [2.05, 4.146, 6.674], [-2.103, 6.636, 6.49], [-2.146, 4.122, 6.725], [-0.023, 7.534, 7.644], [-0.04, 0.761, 7.711], [-4.09, 7.625, 7.731], [-0.038, 3.302, 7.836], [-4.172, 10.167, 7.827], [-4.225, 3.322, 8.034], [-3.103, 6.986, 9.893], [0.128, 6.649, 9.913], [3.454, 6.861, 9.96], [-4.646, 10.685, 10.443], [0.362, 3.805, 10.451], [-4.43, 4.813, 10.467], [-2.56, 2.363, 10.475], [-1.708, 9.139, 10.481], [-6.146, 7.66, 10.622], [-6.306, 9.814, 12.084], [-0.05, 9.876, 12.157], [-3.187, 9.91, 12.228], [-1.097, 3.078, 12.258], [-5.959, 5.473, 12.266], [1.684, 7.54, 12.314], [-1.466, 7.554, 12.32], [-2.871, 5.409, 12.325], [0.285, 5.344, 12.368], [-4.925, 12.152, 12.377], [-7.726, 7.571, 12.455], [-4.564, 7.678, 12.478], [-4.411, 5.335, 14.502], [-2.683, 3.082, 14.518], [-1.619, 9.873, 14.516], [0.109, 7.612, 14.523], [1.846, 5.317, 14.548], [0.462, 3.081, 14.549], [-1.274, 5.32, 14.545], [-3.368, 12.102, 14.557], [-4.762, 9.88, 14.558], [-6.15, 7.628, 14.582], [-2.982, 7.62, 14.577], [-0.966, 0.845, 14.585], [-7.718, 7.602, 16.805], [-4.931, 12.124, 16.795], [-6.323, 9.863, 16.79], [-1.113, 3.088, 16.79], [1.665, 7.605, 16.786], [0.278, 5.344, 16.789], [-2.846, 5.343, 16.783], [-0.068, 9.868, 16.767], [-1.455, 7.602, 16.781], [-4.581, 7.601, 16.797], [-5.973, 5.348, 16.783], [-3.19, 9.865, 16.782], [-0.941, 0.833, 19.046], [1.843, 5.341, 19.04], [0.454, 3.086, 19.04], [-2.675, 3.091, 19.032], [0.104, 7.611, 19.045], [-1.282, 5.344, 19.028], [-4.411, 5.339, 19.02], [-1.628, 9.862, 19.026], [-3.018, 7.607, 19.04], [-6.15, 7.61, 19.039], [-3.371, 12.119, 19.04], [-4.758, 9.862, 19.038]]}, "structure_relaxed_in_r2scan": {"lattice_angstrom": [[4.17, 6.778, 0.0], [-8.341, 6.778, 0.0], [1.128, -5.225, 35.845]], "species": ["W", "W", "W", "W", "W", "W", "W", "W", "W", "W", "W", "W", "W", "W", "W", "W", "W", "W", "W", "W", "W", "W", "W", "W", "S", "S", "S", "S", "S", "Cd", "Cd", "Cd", "S", "Cd", "S", "Cd", "S", "Cd", "S", "Cd", "S", "Cd", "S", "Cd", "S", "Cd", "S", "Cd", "S", "Cd", "S", "Cd", "S", "Cd", "S", "Cd", "S", "Cd", "S", "Cd", "S", "Cd", "S", "Cd", "S", "Cd", "S", "Cd", "S", "Cd", "S", "Cd", "S", "Cd", "S", "Cd", "S", "Cd", "S", "Cd", "S", "Cd", "S", "Cd", "S", "Cd", "S", "S", "S", "S", "Cd", "Cd", "Cd", "Cd", "Cd", "Cd", "S", "S", "S", "S", "S", "S", "W", "W", "W", "W", "W", "W", "W", "W", "W", "W", "W", "W", "W", "W", "W", "W", "W", "W", "W", "W", "W", "W", "W", "W", "W", "W", "W", "W", "W", "W", "W", "W", "W", "W", "W", "W", "W", "W", "W", "W", "W", "W", "W", "W", "W", "W", "W", "W"], "cartesian_positions_angstrom": [[1.223, 3.797, -14.62], [-0.825, 10.567, -14.614], [-3.976, 10.574, -14.625], [2.658, 6.025, -14.599], [-3.635, 6.068, -14.581], [-0.495, 6.053, -14.582], [-1.877, 3.794, -14.585], [-5.357, 8.265, -14.563], [-0.14, 1.492, -14.578], [0.906, 8.288, -14.57], [-2.234, 8.297, -14.553], [-6.742, 6.032, -14.582], [-2.353, 10.548, -12.466], [-5.515, 10.493, -12.493], [-3.494, 3.772, -12.485], [-1.696, 1.555, -12.418], [-6.926, 8.337, -12.405], [-3.774, 8.36, -12.35], [-0.32, 3.748, -12.36], [1.12, 6.039, -12.386], [-2.083, 6.059, -12.345], [-0.643, 8.326, -12.268], [-5.226, 6.054, -12.205], [-4.158, 12.764, -12.142], [-3.966, 10.471, -10.653], [-0.455, 5.43, -10.655], [-3.526, 6.778, -10.543], [2.52, 6.786, -10.544], [-6.753, 6.888, -10.474], [1.343, 3.164, -10.021], [-5.269, 4.073, -9.935], [-2.033, 2.972, -9.974], [-0.436, 8.394, -9.78], [-1.996, 6.968, -8.164], [1.972, 4.078, -7.785], [1.97, 6.644, -7.922], [-2.173, 4.307, -7.822], [-6.278, 6.863, -7.68], [-2.044, 11.131, -7.6], [-4.138, 3.307, -6.574], [0.02, 7.55, -6.578], [-4.181, 10.15, -6.649], [-4.087, 7.621, -6.688], [-0.166, 3.392, -6.58], [-0.134, 0.825, -6.676], [0.0, 6.781, -4.214], [0.0, 4.226, -4.214], [-4.17, 6.781, -4.214], [-4.17, 4.226, -4.214], [0.0, 0.003, -4.214], [-4.17, 11.004, -4.214], [-2.085, 3.392, -3.01], [2.085, 7.615, -3.01], [-2.085, 10.169, -3.01], [-2.085, 7.615, -3.01], [2.085, 3.392, -3.01], [-6.256, 7.615, -3.01], [2.085, 6.781, -0.602], [2.085, 4.226, -0.602], [-2.085, 6.781, -0.602], [-2.085, 4.226, -0.602], [-6.256, 6.781, -0.602], [-2.085, 11.004, -0.602], [0.0, 3.392, 0.602], [0.0, 0.837, 0.602], [-4.17, 3.392, 0.602], [0.0, 7.615, 0.602], [-4.17, 10.169, 0.602], [-4.17, 7.615, 0.602], [0.0, 0.003, 3.01], [-4.17, 11.004, 3.01], [0.0, 6.781, 3.01], [0.0, 4.226, 3.01], [-4.17, 6.781, 3.01], [-4.17, 4.226, 3.01], [2.085, 3.392, 4.214], [-6.256, 7.615, 4.214], [-2.085, 3.392, 4.214], [2.085, 7.615, 4.214], [-2.085, 10.169, 4.214], [-2.085, 7.615, 4.214], [-6.23, 6.741, 6.635], [-2.088, 10.984, 6.686], [2.054, 6.702, 6.536], [2.03, 4.166, 6.664], [-2.083, 6.67, 6.523], [-2.144, 4.15, 6.708], [-0.023, 7.597, 7.644], [-0.052, 0.783, 7.711], [-4.1, 7.641, 7.692], [-0.053, 3.324, 7.889], [-4.192, 10.176, 7.845], [-4.228, 3.382, 8.052], [-3.179, 7.034, 9.936], [0.127, 6.666, 9.942], [3.456, 6.864, 9.993], [-4.662, 10.688, 10.426], [0.331, 3.827, 10.464], [-4.386, 4.777, 10.427], [-2.53, 2.323, 10.519], [-1.71, 9.116, 10.5], [-6.127, 7.635, 10.602], [-6.325, 9.805, 12.052], [-0.036, 9.868, 12.15], [-3.219, 9.908, 12.228], [-1.097, 3.087, 12.316], [-5.933, 5.445, 12.236], [1.697, 7.527, 12.356], [-1.497, 7.546, 12.336], [-2.86, 5.401, 12.318], [0.286, 5.356, 12.387], [-4.923, 12.148, 12.368], [-7.692, 7.55, 12.466], [-4.604, 7.68, 12.486], [-4.411, 5.332, 14.493], [-2.673, 3.083, 14.523], [-1.615, 9.868, 14.496], [0.111, 7.62, 14.521], [1.854, 5.292, 14.533], [0.47, 3.065, 14.551], [-1.277, 5.321, 14.538], [-3.363, 12.082, 14.526], [-4.764, 9.871, 14.55], [-6.149, 7.607, 14.595], [-2.979, 7.616, 14.556], [-0.951, 0.831, 14.58], [-7.706, 7.585, 16.804], [-4.922, 12.116, 16.79], [-6.317, 9.851, 16.782], [-1.105, 3.077, 16.786], [1.676, 7.591, 16.779], [0.284, 5.341, 16.772], [-2.846, 5.342, 16.765], [-0.06, 9.861, 16.76], [-1.449, 7.595, 16.774], [-4.573, 7.59, 16.796], [-5.969, 5.344, 16.769], [-3.18, 9.853, 16.767], [-0.933, 0.828, 19.039], [1.855, 5.334, 19.017], [0.458, 3.081, 19.022], [-2.67, 3.082, 19.02], [0.112, 7.595, 19.022], [-1.276, 5.328, 19.002], [-4.403, 5.327, 19.0], [-1.618, 9.855, 19.006], [-3.005, 7.599, 19.017], [-6.139, 7.607, 19.031], [-3.357, 12.104, 19.022], [-4.749, 9.857, 19.021]]}}], "notes_on_the_results": {"notes": ["in cells 1, 2 and 3 the two interfaces together are rich in the semiconductor's anions, as the search could choose among a face's endings and add atoms; a real contact with fewer to draw on could have another barrier", "at electron barriers under 0.18 eV the Fermi level is inside r²SCAN's own conduction band, whose electrons may hold the barrier up", "the search could add or remove atoms at the chemical potentials given, as if from a reservoir, and the interface energy includes what that gained; had the two crystals been their only source, with pure elements left over, the same cells would give 2.00 J/m², or less if those elements reacted in turn", "the calculated gap is 0.2 to 0.4 eV narrower than the measured one"]}, "run_times": ["structure search with the learned potential PET-MAD, 3 runs (108 to 150 atoms): 624 to 711 s each on 16 vCPUs (AMD EPYC).", "r²SCAN relaxation in our DFT code, 3 runs (108 to 150 atoms): 193 to 736 s each on 16 vCPUs (AMD EPYC, Intel Xeon).", "r²SCAN single point in our DFT code (108 atoms): 881 s on 16 vCPUs (Intel Xeon).", "r²SCAN single point in our DFT code, 2 runs (149 to 150 atoms): 389 to 424 s each on 16 vCPUs (AMD EPYC, Intel Xeon)."]}